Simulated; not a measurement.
{"formula": "TaAs", "space_group": "I4_1md", "property": "Seebeck coefficient against doping and temperature", "of": {"carriers": "electrons"}, "method": {"name": "Boltzmann equation at a constant relaxation time, on HSE06's bands with spin–orbit coupling, as our own script fitted them to its levels and r²SCAN's", "program": "Our DFT code and BoltzTraP2 26.3.1", "known_error": "In our tests on five undoped semimetals at 300 K, it had the wrong sign in two, and missed the measured coefficients by 8 to 79 μV/K, while it gave another, Fe₂VAl, a false gap of about 1 eV. In our tests on 16 doped crystals with gaps under 1 eV in r²SCAN, it missed 66 measured coefficients by 20 μV/K in the median, and nine in ten by under 70."}, "notes": ["BoltzTraP2 interpolated the bands from 708 k-points that symmetry leaves distinct, and misses further points near the edges by about 3 meV.", "Each mass is that of one parabolic band with as many electrons and the same conductivity or Seebeck coefficient. Those are of the electrons alone, and count the undoped crystal's own among them.", "The values without an axis are for grains of all orientations side by side.", "While one sign of carrier conducts, the coefficient depends on how the relaxation time changes with energy, and not on its length. The second set of values has scattering in proportion to the density of states, which in doped crystals missed measurements by more, nearly always falling short, and sometimes had the wrong sign. Among undoped semimetals it had the measured sign in CoSi, NbP, NbAs and TaAs, but on r²SCAN's bands not in Fe₂VAl.", "Doping only moves the Fermi level in the static crystal's bands, which is crude at 10²¹ per cm³. Phonon drag and polarons are left out, and whether the crystal can be so doped or so heated isn't calculated."], "caution": "Some of these results are doubtful; see the notes after them.", "structure": {"cell": {"a": 3.442, "c": 11.713}, "sites": [["Ta", "4a", 0, 0, 0], ["As", "4a", 0, 0, 0.4174]], "relaxed_in": "r²SCAN", "starting_structure": "a calculated one from the Materials Project"}, "values": {"net_doping_per_cm3": [1e+18, 1e+19, 1e+20, 1e+21], "seebeck_coefficient_microvolt_per_K": {"300 K": [10, -8, -111, -56], "600 K": [-11, -17, -72, -97], "900 K": [-21, -24, -53, -115]}, "seebeck_coefficient_with_scattering_by_density_of_states_microvolt_per_K": {"300 K": [74, 70, 3, -21], "600 K": [67, 67, 60, -22], "900 K": [53, 53, 54, 2]}, "seebeck_coefficient_by_axis_microvolt_per_K": {"a": {"300 K": [21, 3, -105, -57], "600 K": [-1, -6, -61, -97], "900 K": [-13, -15, -43, -112]}, "c": {"300 K": [-50, -69, -138, -54], "600 K": [-69, -75, -124, -96], "900 K": [-68, -72, -101, -122]}}, "conductivity_over_relaxation_time_1e18_per_ohm_m_s": {"300 K": [13, 12, 18, 99], "600 K": [26, 26, 28, 90], "900 K": [39, 39, 40, 84]}, "conductivity_over_relaxation_time_by_axis_1e18_per_ohm_m_s": {"a": {"300 K": [16, 16, 22, 120], "600 K": [33, 33, 34, 110], "900 K": [49, 49, 50, 100]}, "c": {"300 K": [5.6, 5.8, 11, 63], "600 K": [12, 12, 15, 57], "900 K": [18, 19, 20, 52]}}, "undoped_seebeck_coefficient_microvolt_per_K": {"300 K": 12, "600 K": -10, "900 K": -21}, "undoped_seebeck_coefficient_with_scattering_by_density_of_states_microvolt_per_K": {"300 K": 75, "600 K": 67, "900 K": 52}, "undoped_seebeck_coefficient_by_axis_microvolt_per_K": {"a": {"300 K": 22, "600 K": 0, "900 K": -12}, "c": {"300 K": -48, "600 K": -68, "900 K": -68}}, "undoped_conductivity_over_relaxation_time_1e18_per_ohm_m_s": {"300 K": 13, "600 K": 26, "900 K": 39}, "undoped_conductivity_over_relaxation_time_by_axis_1e18_per_ohm_m_s": {"a": {"300 K": 16, "600 K": 33, "900 K": 49}, "c": {"300 K": 5.6, "600 K": 12, "900 K": 18}}, "undoped_carriers_of_each_sign_per_cm3": {"300 K": 2.9e+19, "600 K": 8.2e+19, "900 K": 1.6e+20}, "fermi_level_above_the_conduction_band_bottom_eV": {"300 K": [0.01, 0.01, 0.05, 0.19], "600 K": [-0.02, -0.01, 0.02, 0.17], "900 K": [-0.04, -0.04, -0.01, 0.14]}, "conductivity_mass_in_electron_masses": {"300 K": [0.17, 0.18, 0.19, 0.28], "600 K": [0.23, 0.23, 0.24, 0.32], "900 K": [0.3, 0.3, 0.3, 0.36]}, "seebeck_mass_in_electron_masses": {"300 K": [1.4, 1.5, 1.5, 1.9], "600 K": [1.7, 1.7, 1.7, 1.8], "900 K": [1.8, 1.8, 1.8, 1.8]}, "highest_power_factor_over_relaxation_time_1e10_W_per_m_K2_s": {"300 K": 41, "600 K": 88, "900 K": 110}, "doping_at_that_power_factor_per_cm3": {"300 K": 4e+20, "600 K": 8e+20, "900 K": 1e+21}, "seebeck_coefficient_at_that_power_factor_microvolt_per_K": {"300 K": -92, "600 K": -107, "900 K": -115}, "with_a_coefficient_of_at_least_100_microvolt_per_K": {"highest_power_factor_over_relaxation_time_1e10_W_per_m_K2_s": {"300 K": 40}, "doping_at_that_power_factor_per_cm3": {"300 K": 3e+20}, "seebeck_coefficient_at_that_power_factor_microvolt_per_K": {"300 K": -101}}, "overlap_of_these_bands_eV": 0.03}, "ground_state": {"method": "r²SCAN", "program": "our DFT code", "energy_above_hull_meV_per_atom": 0, "magnetic_order": "none"}, "notes_on_the_results": {"notes": ["The bands are r²SCAN's, corrected by a fit to HSE06's own levels at 66 k-points. Near the edges the fit misses a point that is left out of it by about 11 meV, on average.", "The bands have an overlap of 0.03 eV, against an overlap of 0.04 eV in r²SCAN with spin–orbit coupling. A narrow gap or an overlap can change much with the method, and these results with it.", "Within 0.3 eV of their bottom, the conduction bands have minima at a point near k = (0.52, 0.01, 0.05) (4 valleys, with one spin), at a point near k = (0.24, 0.24, 0) (4 valleys, with one spin, 0.01 eV higher) and at a point near k = (0.28, 0.02, 0.61) (16 valleys, with one spin, 0.02 eV higher). Here k is in the reciprocal axes of the conventional cell. Near the conduction band's bottom the fit misses one of HSE06's own levels by 26 meV, so a valley there may be only the fit's, and the electrons' masses and coefficients may be well off. Valleys with a barrier of under 15 meV between them count as one. Where the coupling parts the spins, a valley that is named for a point may lie beside it.", "If the real crystal has a gap, even HSE06 may leave it too narrow or closed, since the structure was relaxed without one, which can move the bonds that set it.", "The undoped crystal's own electrons and holes change the coefficient by 10 μV/K or more up to 10²⁰ per cm³ at 300 K, up to 10²⁰ at 600 K and up to 10²¹ at 900 K, and the second set's often at heavier doping and lower temperature too. Those values, of which some even have their sign reversed, hang on the overlap, and on giving electrons and holes the same relaxation time.", "The undoped values hang on the overlap, and the coefficient above all on the assumption that electrons and holes have the same relaxation time. At 600 and 900 K the two sets disagree even in its sign, so the bands alone don't settle it.", "The highest power factor is sought among the dopings of 10¹⁷ to 10²¹ per cm³ that give the coefficient the carriers' own sign, and leave the Fermi level within 0.5 eV of the overlap. At 900 K it is still rising at one of those limits. At 300 K its coefficient is under 100 μV/K in size, so the carriers' own conduction of heat would leave a poor thermoelectric.", "The remaining notes are on the crystal's structure and ground state.", "Only estimates put some other structures of this formula higher, so one may still be lower. They rest partly on a stored DFT result in VASP's r²SCAN, shifted by a fit to the scale of our DFT code's r²SCAN, and partly on a structure that a learned potential relaxed, and DFT didn't.", "The ground state's bands, in r²SCAN, touch or overlap only slightly, and that functional can close a real gap."]}, "run_times": {"this_property": ["Our DFT code, r²SCAN+SOC single point with band energies, 7 runs (4 atoms, 800 k-points): from 12 s (bands at 44 k-points) to 47 s (bands at 130 k-points) on 16 vCPUs, summing to 3.3 min.", "Our DFT code, r²SCAN+SOC single point with band energies (4 atoms, 800 k-points, bands at 20 k-points): 58 s on 4 vCPUs (Intel Xeon).", "Gaussian-process model of a hybrid's correction to the bands, 4 runs: 3 to 6 s each on 4 vCPUs, summing to 15 s.", "Our DFT code, HSE06+SOC single point with band energies, 3 runs (4 atoms, 147 k-points, light settings): from 3.1 min to 8.6 min (both of those: bands at 14 k-points) on 16 vCPUs (Intel Xeon), summing to 16 min.", "BoltzTraP2, band interpolation and Boltzmann transport (4 atoms, 6 bands, 708 irreducible k-points): 36 s on 4 vCPUs (AMD EPYC).", "BoltzTraP2, band interpolation and search for valleys (4 atoms, 6 bands, 708 irreducible k-points): 39 s on 4 vCPUs (AMD EPYC).", "Together these used 5.4 vCPU-hours."]}}